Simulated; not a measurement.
{"formula": "Ga2Al3O8", "space_group": "C2/m", "property": "plasma frequency and Fermi velocity", "method": {"name": "r²SCAN", "program": "The DFT code and BoltzTraP2 26.3.1", "known_error": "In our tests on 28 metals, its plasma frequencies missed the measured ones by 13% in the median and were mostly too high, most of all in the magnets Fe and FeSn, at 1.7 and 2.6 times the measured."}, "notes": ["BoltzTraP2 interpolated the bands from 1297 irreducible k-points. The sums over the Fermi surface are at 300 K, without spin–orbit coupling. The plasma frequency is Drude's, unscreened. All electrons are taken to have one mean free path λ, which isn't calculated. Correlations that make electrons heavier are left out.", "These are the figures of the magnetic order that is given, and can change much with that order.", "The remaining notes are on the crystal's structure and ground state.", "Without a U, r²SCAN can turn an insulating oxide or halide with moments into a metal.", "r²SCAN can give a metal moments that are too large, or that the real one lacks, and can choose the wrong order."], "caution": "Some of these results are doubtful; see the notes after them.", "structure": {"cell": {"a": 9.738, "b": 5.708, "c": 4.899, "beta": 111.75}, "sites": [["Ga", "4i", 0.3152, 0, 0.8567], ["Al", "2a", 0, 0, 0], ["Al", "4h", 0, 0.2595, 0.5], ["O", "4i", 0.1103, 0, 0.7439], ["O", "4i", 0.3874, 0, 0.2647], ["O", "8j", 0.1095, 0.2364, 0.2554]], "relaxed_in": "r²SCAN", "starting_structure": "a calculated one from the Alexandria database"}, "values": {"plasma_frequency_eV": 1.24, "rms_fermi_velocity_1e5_m_per_s": 1.56, "resistivity_times_mean_free_path_1e-16_ohm_m2": 55.2, "lowest_plasma_frequency_eV": 0.82, "highest_plasma_frequency_eV": 1.72, "resistivity_times_mean_free_path_along_best_axis_1e-16_ohm_m2": 31.7, "resistivity_times_mean_free_path_along_worst_axis_1e-16_ohm_m2": 98.5, "spin_polarisation_of_current_percent": -100}, "ground_state": {"method": "r²SCAN", "program": "dft", "energy_above_hull_meV_per_atom": 94, "magnetic_order": "ferromagnetic"}, "notes_on_the_results": {"notes": ["The plasma frequency is 1.72 eV at 8° from the normal to the bc plane, 1.01 at 8° from c and 0.82 along b, with a root mean square of 1.24.", "The resistivity times λ is 31.7 × 10⁻¹⁶ Ω m² at 4° from the normal to the bc plane, 79.0 at 4° from c and 98.5 along b, with a harmonic mean of 55.2.", "The mean plasma frequency is 0.00 eV for the majority spin and 1.24 eV for the minority spin, which add in squares. In these sums the two spins have 0.00 and 0.24 states per eV and atom. With one relaxation time, the current's spin polarisation is 100%, in favour of the minority spin.", "In this method it has few carriers, whose number rests on a slight overlap of the bands, so these figures are only rough."]}, "run_times": {"this_property": ["r²SCAN single point with band energies, 6 runs (13 atoms, 750 k-points, spin-polarised): from 22 s (bands at 186 k-points) to 36 s (bands at 649 k-points) on 16 vCPUs (AMD EPYC), summing to 3.0 min.", "BoltzTraP2, band interpolation and Boltzmann transport, 3 runs (13 atoms, 6 bands): from 3 s (186 irreducible k-points) to 7 s (1,297 irreducible k-points) on 4 vCPUs (Intel Xeon), summing to 14 s.", "Together these used 50 vCPU-minutes."]}}